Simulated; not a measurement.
{"formula": "Rb2LiCdBr5", "space_group": "Cmc2_1", "property": "Bader charges", "method": {"name": "r²SCAN+rVV10, with Bader's analysis of the density", "program": "our DFT code", "known_error": "In our tests on over 100 crystals, our DFT code's and VASP's mean charges of an element differed by 0.01 e in the median, and by about 0.3 e at most, in perchlorates, where our DFT code's match a calculation with all the electrons."}, "notes": ["Sites are numbered by element in the order of the structure's list, and are given only where an element's atoms differ by 0.05 e or more.", "A Bader charge is not an oxidation state: in a salt it's usually smaller, and in an alloy it also counts how the atoms share the space.", "Our own script averages the atoms' charges, and gives any maximum of the density on a bond between two like atoms of a non-metal or metalloid to those atoms.", "The remaining notes are on the crystal's structure and ground state.", "The gap of a halide in r²SCAN+rVV10 is typically 25 to 35% too narrow, by our tests."], "structure": {"cell": {"a": 4.309, "b": 19.371, "c": 13.558}, "sites": [["Rb", "4a", 0, 0.1097, 0], ["Rb", "4a", 0, 0.1292, 0.3796], ["Li", "4a", 0, 0.4355, 0.2444], ["Cd", "4a", 0, 0.2087, 0.6681], ["Br", "4a", 0, 0.067, 0.6462], ["Br", "4a", 0, 0.2847, 0.0321], ["Br", "4a", 0, 0.3076, 0.3095], ["Br", "4a", 0, 0.346, 0.6868], ["Br", "4a", 0, 0.4999, 0.398]], "relaxed_in": "r²SCAN+rVV10", "starting_structure": "a calculated one from the Alexandria database"}, "values": {"mean_charges_e": {"Rb": 0.84, "Li": 0.9, "Cd": 1.09, "Br": -0.73}, "charges_of_unlike_sites_e": {"Br1": -0.76, "Br2": -0.67, "Br3": -0.71, "Br4": -0.69, "Br5": -0.84}, "mean_basin_volumes_Å3": {"Rb": 27.8, "Li": 3.9, "Cd": 17.6, "Br": 40.9}}, "ground_state": {"method": "r²SCAN+rVV10", "program": "our DFT code", "energy_above_hull_meV_per_atom": 17, "magnetic_order": "none"}, "run_times": {"this_property": ["Our DFT code, r²SCAN+rVV10 single point with Bader charges (18 atoms, 80 k-points): 11 s on 16 vCPUs (AMD EPYC)."]}}